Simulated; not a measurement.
{"material": "amorphous SiO₂/largely crystalline HfO₂ with an oxide layer of 75% Ba and 25% W", "family": "dipole layers between amorphous silica and largely crystalline hafnia", "design": {"dopant": "W", "codopant": "Ba", "share": 75}, "added_cations_1e14_per_cm2": {"Ba": 5.44, "W": 1.81}, "method": "Learned potentials made this structure. NEP89 quenched the two films, and PET-MAD relaxed them, and then, with every mass set to 25 u, melted the middle of the stack at 5000 K, held it at 3200 K for 4.5 ps, cooled it to 1400 K in 9 ps and then to 100 K, and relaxed it. r²SCAN at 500 eV (PAW, Γ point, dipole correction) then relaxed it for up to 12 steps, towards 0.12 eV/Å. Atoms tagged 0 stayed where the potentials put them, and those tagged 2 moved as one body. The undoped stacks' and crystalline oxides' values were calculated beforehand in the DFT code, with the same PAW files. A threshold shift is the vacuum step of a blank, which is the same stack with a layer of HfO₂, less this stack's.", "check_against_measurements": "This method missed its check: for six elements, differences between mean shifts were 0.32 V off, where 0.25 was allowed and predicting no change gives 0.44. That supports a large change's direction, and not its size. The other quantities are unchecked. No measured shift was compared for Ba. No measured shift was compared for W.", "limits": "There is no silicon channel, gate metal or fixed charge, and the layer was put at the interface by hand. The potentials have no explicit long-range electrostatics. PET-MAD's energies favour large dipoles more than r²SCAN's do, so it probably exaggerates differences between layers. The slab's free faces can set its gap. The melt's height is fixed by an assumed volume for each oxide, which the added thickness mostly repeats.", "note": "This is one small glass. Its step scatters from glass to glass by 0.6 to 1.2 V, depending on the layer, so only the mean of many is a prediction. A state's shares are as the DFT code divides it among the atoms, and another division would give other shares.", "zero_of_the_shifts": "The blank only adds HfO₂ to HfO₂, which should shift nothing, yet its vacuum step lies 0.26 ± 0.05 V from that of the stack with no layer, for an unknown cause. So the zero of these shifts is unsure by about that much, and those from the blank were mostly more negative than the measured ones.", "threshold_shift_of_all_cells_V": {"mean": -1.109, "standard_error": 0.077, "cells": 126, "mean_from_the_stack_with_no_layer": -0.844}, "r2SCAN": {"vacuum_step_hafnia_less_silica_eV": -1.507, "slab_gap_eV": 3.277, "highest_filled_state_shares": {"O": 0.93, "Si": 0.05, "Hf": 0.0, "Ba": 0.02, "W": 0.0}, "lowest_empty_state_shares": {"O": 0.4, "Si": 0.0, "Hf": 0.05, "Ba": 0.02, "W": 0.53}, "threshold_shift_V": 0.481, "largest_force_left_eV_per_angstrom": 0.086, "dopants": {"Ba": {"effective_coordination_number": 5.66, "oxygen_bond_angstrom": 2.716, "share_of_its_oxygens_on_Si": 0.43, "share_of_its_oxygens_on_Hf": 0.46}, "W": {"effective_coordination_number": 4.07, "oxygen_bond_angstrom": 1.799, "share_of_its_oxygens_on_Si": 0.0, "share_of_its_oxygens_on_Hf": 0.56}}, "Si_O_Si_bridges": 45, "oxygens_on_one_Si": 6, "O_O_bonds": 0}, "structure_from_the_learned_potentials": {"cell_angstrom": [10.5, 10.5, 30.0], "elements": "O Si O Si O O O O O O Si O Si O O O O Si O Si O O O Si O O Si O O O O Si Si Si O O Si O Si O O O O O O O Si Si Si O Si O Si Si O Si O O O O Si O Si Si O O O O O O Si O O Hf O O O O O O O Hf O O Hf O O Hf Hf Hf Hf O O O O O Hf O O O O O Hf O Hf Hf Hf O Hf O Hf Hf O O O Hf O Hf Hf O O O O Hf O O O O O O Hf O O Hf O O Hf O O Hf Hf O O O Ba Ba O W O Ba O O O O Ba O W Ba O O O O O Ba", "tags": "10001100010110110101101110011001111100011100111000100111100001000000010011211212221112221112221121211221212112211211211221221222211222112112221111111111111111111111", "positions_angstrom": [[1.118, 2.905, 10.498], [8.499, 0.38, 6.497], [6.005, 5.307, 8.089], [9.253, 5.872, 7.032], [7.525, 2.058, 12.051], [7.025, 3.762, 9.977], [2.183, 1.842, 8.278], [8.112, 10.235, 7.94], [0.698, 2.908, 6.357], [6.243, 9.032, 9.498], [9.8, 2.844, 7.204], [0.606, 4.511, 12.473], [0.991, 1.749, 9.369], [5.594, 0.103, 7.471], [3.037, 3.423, 12.214], [0.948, 1.996, 13.098], [1.512, 9.627, 7.946], [6.679, 8.484, 10.962], [10.091, 1.973, 8.541], [9.284, 7.238, 9.882], [4.476, 4.103, 10.018], [7.318, 10.379, 5.485], [6.697, 1.013, 9.811], [4.319, 4.279, 11.644], [7.216, 9.812, 11.803], [7.854, 5.862, 6.2], [1.434, 7.113, 6.183], [0.139, 9.974, 12.554], [2.73, 8.294, 9.896], [1.994, 0.681, 5.917], [9.397, 4.352, 7.571], [10.361, 10.086, 10.928], [0.452, 0.551, 13.861], [1.414, 3.164, 12.057], [9.577, 0.748, 14.726], [5.654, 7.789, 11.961], [5.011, 2.874, 6.282], [5.503, 6.865, 5.982], [4.252, 7.87, 5.99], [9.126, 0.57, 10.682], [3.78, 7.621, 13.921], [1.076, 0.371, 10.225], [9.069, 6.907, 8.295], [4.816, 9.271, 5.274], [10.135, 8.602, 10.29], [6.021, 6.268, 14.227], [7.211, 3.59, 11.583], [2.5, 8.381, 8.338], [2.096, 2.129, 6.673], [8.59, 2.023, 6.475], [4.977, 6.877, 13.166], [5.71, 4.23, 5.701], [5.738, 3.947, 8.965], [9.775, 5.442, 12.141], [10.018, 5.97, 10.59], [7.604, 0.745, 11.133], [8.401, 4.51, 12.18], [1.685, 7.072, 7.802], [0.053, 6.23, 6.064], [9.991, 10.393, 6.191], [1.025, 9.971, 6.416], [5.76, 3.838, 12.303], [6.66, 10.376, 8.652], [6.28, 5.552, 6.488], [3.852, 8.416, 7.456], [5.303, 1.534, 5.4], [3.381, 3.003, 6.248], [5.571, 2.79, 7.827], [1.128, 8.597, 5.588], [3.359, 8.125, 18.752], [5.718, 0.02, 5.847], [2.946, 6.941, 5.497], [4.76, 0.42, 20.975], [6.675, 1.337, 20.626], [6.488, 9.256, 22.906], [6.635, 5.443, 18.956], [9.021, 5.847, 16.249], [6.486, 4.009, 22.908], [6.155, 2.989, 19.618], [8.239, 3.683, 24.719], [8.238, 8.934, 24.72], [4.736, 5.123, 23.201], [0.916, 2.449, 20.112], [8.23, 0.01, 21.09], [9.984, 1.118, 20.61], [9.987, 9.257, 22.903], [1.245, 1.24, 24.666], [8.237, 10.372, 23.193], [1.477, 4.224, 19.369], [2.802, 1.329, 20.52], [8.072, 4.012, 19.333], [9.99, 1.282, 22.712], [4.739, 1.24, 24.666], [2.985, 4.01, 22.908], [8.531, 2.983, 17.687], [7.076, 1.401, 16.149], [4.739, 10.371, 23.194], [1.232, 0.114, 21.081], [1.236, 3.681, 24.726], [1.036, 7.168, 16.372], [0.542, 1.517, 16.999], [6.488, 6.533, 22.717], [2.987, 7.787, 24.298], [8.352, 7.891, 20.528], [2.987, 2.534, 24.293], [9.166, 1.143, 16.851], [9.988, 2.536, 24.294], [9.578, 0.26, 18.849], [8.124, 9.209, 18.874], [1.233, 8.934, 24.72], [1.237, 5.121, 23.201], [10.016, 6.718, 20.585], [6.617, 0.132, 19.039], [2.99, 1.287, 22.706], [8.488, 9.597, 16.925], [3.058, 7.016, 20.502], [4.733, 3.681, 24.722], [6.518, 6.807, 20.54], [4.784, 9.463, 19.235], [9.991, 4.006, 22.907], [8.23, 1.244, 24.663], [9.955, 5.146, 19.129], [1.244, 6.493, 24.67], [1.236, 10.373, 23.193], [6.395, 8.091, 18.842], [2.992, 6.537, 22.714], [2.986, 9.261, 22.911], [9.987, 6.532, 22.716], [8.239, 6.492, 24.672], [9.854, 7.54, 18.442], [4.774, 4.401, 19.034], [6.486, 1.283, 22.708], [4.739, 8.93, 24.72], [6.488, 7.784, 24.298], [1.194, 7.765, 20.53], [1.213, 5.242, 21.059], [9.988, 7.789, 24.296], [4.809, 8.113, 20.855], [3.203, 0.308, 18.935], [6.486, 2.535, 24.291], [8.239, 5.122, 23.199], [4.738, 6.49, 24.676], [8.468, 2.526, 20.618], [4.809, 5.493, 20.93], [2.32, 2.556, 15.712], [6.79, 4.097, 15.524], [4.552, 1.428, 15.108], [10.404, 6.151, 17.277], [9.798, 6.676, 13.12], [4.06, 7.005, 16.407], [6.233, 9.675, 14.521], [4.741, 4.443, 17.073], [2.99, 5.584, 19.04], [1.644, 0.045, 14.763], [8.498, 8.368, 14.481], [4.93, 9.742, 17.034], [5.714, 0.282, 15.761], [1.342, 9.567, 17.632], [4.12, 5.783, 12.182], [8.192, 5.36, 21.064], [7.866, 7.424, 10.655], [3.274, 3.096, 19.605], [1.049, 4.655, 17.335], [1.958, 7.673, 12.104]]}, "structure_after_r2SCAN": {"cell_angstrom": [10.5, 10.5, 30.0], "elements": "O Si O Si O O O O O O Si O Si O O O O Si O Si O O O Si O O Si O O O O Si Si Si O O Si O Si O O O O O O O Si Si Si O Si O Si Si O Si O O O O Si O Si Si O O O O O O Si O O Hf O O O O O O O Hf O O Hf O O Hf Hf Hf Hf O O O O O Hf O O O O O Hf O Hf Hf Hf O Hf O Hf Hf O O O Hf O Hf Hf O O O O Hf O O O O O O Hf O O Hf O O Hf O O Hf Hf O O O Ba Ba O W O Ba O O O O Ba O W Ba O O O O O Ba", "tags": "10001100010110110101101110011001111100011100111000100111100001000000010011211212221112221112221121211221212112211211211221221222211222112112221111111111111111111111", "positions_angstrom": [[1.143, 2.936, 10.429], [8.499, 0.38, 6.497], [6.005, 5.307, 8.089], [9.253, 5.872, 7.032], [7.516, 2.01, 12.035], [7.03, 3.732, 9.96], [2.183, 1.842, 8.278], [8.112, 10.235, 7.94], [0.698, 2.908, 6.357], [6.276, 8.986, 9.4], [9.8, 2.844, 7.204], [0.592, 4.439, 12.457], [0.992, 1.749, 9.346], [5.594, 0.103, 7.471], [3.05, 3.421, 12.19], [1.037, 1.91, 12.949], [1.512, 9.627, 7.946], [6.698, 8.441, 10.85], [10.091, 1.973, 8.541], [9.291, 7.184, 9.871], [4.477, 4.094, 10.001], [7.318, 10.379, 5.485], [6.693, 0.987, 9.822], [4.33, 4.267, 11.618], [7.302, 9.728, 11.7], [7.854, 5.862, 6.2], [1.434, 7.113, 6.183], [0.207, 9.872, 12.429], [2.72, 8.301, 9.893], [1.994, 0.681, 5.917], [9.397, 4.352, 7.571], [10.385, 10.045, 10.833], [0.51, 0.489, 13.68], [1.441, 3.139, 11.984], [9.566, 0.728, 14.38], [5.56, 7.801, 11.736], [5.011, 2.874, 6.282], [5.503, 6.865, 5.982], [4.252, 7.87, 5.99], [9.165, 0.573, 10.66], [3.772, 7.703, 13.745], [1.09, 0.367, 10.171], [9.069, 6.907, 8.295], [4.816, 9.271, 5.274], [10.122, 8.564, 10.212], [6.078, 6.44, 14.03], [7.214, 3.538, 11.556], [2.5, 8.381, 8.338], [2.096, 2.129, 6.673], [8.59, 2.023, 6.475], [4.966, 6.956, 12.998], [5.71, 4.23, 5.701], [5.738, 3.947, 8.965], [9.781, 5.378, 12.09], [10.016, 5.889, 10.535], [7.64, 0.704, 11.11], [8.396, 4.46, 12.172], [1.685, 7.072, 7.802], [0.053, 6.23, 6.064], [9.991, 10.393, 6.191], [1.025, 9.971, 6.416], [5.768, 3.815, 12.282], [6.66, 10.376, 8.652], [6.28, 5.552, 6.488], [3.852, 8.416, 7.456], [5.303, 1.534, 5.4], [3.381, 3.003, 6.248], [5.571, 2.79, 7.827], [1.128, 8.597, 5.588], [3.374, 8.342, 18.298], [5.718, 0.02, 5.847], [2.946, 6.941, 5.497], [4.826, 0.594, 20.444], [6.754, 1.516, 20.094], [6.57, 9.445, 22.362], [6.668, 5.616, 18.395], [8.997, 5.961, 15.799], [6.568, 4.198, 22.363], [6.224, 3.162, 19.112], [8.32, 3.872, 24.174], [8.32, 9.123, 24.175], [4.818, 5.312, 22.657], [0.982, 2.61, 19.514], [8.308, 0.182, 20.546], [10.063, 1.298, 20.063], [10.069, 9.446, 22.358], [1.326, 1.43, 24.122], [8.318, 10.561, 22.648], [1.548, 4.406, 18.837], [2.863, 1.508, 19.986], [8.123, 4.195, 18.805], [10.072, 1.471, 22.167], [4.82, 1.43, 24.121], [3.066, 4.199, 22.364], [8.519, 3.155, 17.16], [7.084, 1.514, 15.63], [4.82, 10.56, 22.649], [1.303, 0.298, 20.541], [1.317, 3.87, 24.182], [0.976, 7.333, 15.77], [0.511, 1.754, 16.486], [6.569, 6.722, 22.172], [3.068, 7.976, 23.753], [8.401, 8.039, 20.013], [3.068, 2.723, 23.749], [9.159, 1.282, 16.394], [10.069, 2.725, 23.75], [9.638, 0.403, 18.326], [8.154, 9.373, 18.399], [1.315, 9.123, 24.176], [1.319, 5.31, 22.656], [10.076, 6.882, 20.046], [6.674, 0.312, 18.522], [3.072, 1.476, 22.161], [8.462, 9.708, 16.47], [3.105, 7.187, 19.995], [4.815, 3.87, 24.177], [6.562, 6.975, 20.007], [4.829, 9.66, 18.742], [10.072, 4.195, 22.362], [8.312, 1.433, 24.119], [10.02, 5.287, 18.607], [1.325, 6.682, 24.125], [1.318, 10.562, 22.648], [6.424, 8.258, 18.333], [3.074, 6.726, 22.169], [3.068, 9.45, 22.367], [10.069, 6.722, 22.172], [8.321, 6.682, 24.127], [9.929, 7.673, 17.937], [4.832, 4.537, 18.537], [6.567, 1.472, 22.163], [4.82, 9.119, 24.175], [6.57, 7.974, 23.754], [1.243, 7.933, 20.036], [1.297, 5.417, 20.518], [10.069, 7.978, 23.751], [4.871, 8.279, 20.351], [3.276, 0.534, 18.386], [6.567, 2.724, 23.747], [8.321, 5.312, 22.654], [4.819, 6.679, 24.131], [8.545, 2.692, 20.06], [4.881, 5.653, 20.418], [2.452, 2.739, 15.404], [6.852, 4.196, 15.133], [4.529, 1.501, 14.59], [10.429, 6.3, 16.746], [9.833, 6.641, 13.018], [4.167, 7.105, 16.134], [6.179, 9.744, 14.061], [4.707, 4.447, 16.59], [3.08, 5.774, 18.506], [1.662, -0.059, 14.603], [8.423, 8.391, 14.176], [4.95, 9.895, 16.583], [5.711, 0.395, 15.27], [1.388, 9.721, 17.108], [4.121, 5.766, 12.144], [8.253, 5.525, 20.522], [7.87, 7.345, 10.64], [3.33, 3.293, 19.147], [1.13, 4.847, 16.813], [1.884, 7.604, 12.077]]}, "run_times": ["melt and quench of 2 cells with the learned potential PET-MAD, 64 runs (164 atoms): 1,806 to 5,911 s each on 4 vCPUs (AMD EPYC, Intel Xeon).", "r²SCAN relaxation, 127 runs (164 atoms): 127 to 850 s each on 16 vCPUs (AMD EPYC, Intel Xeon).", "HSE06 single point, 4 runs (164 atoms): 457 to 719 s each on 16 vCPUs (AMD EPYC)."]}